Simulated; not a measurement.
{"formula": "BaTl2", "space_group": "P6_3/mmc", "property": "surface energy and work function", "of": {"face": "(1 0 -1 0)", "terminations": ["Tl, with Tl at 1.53 Å beneath it as cut", "Ba, with Tl at 1.53 Å beneath it as cut"]}, "method": {"name": "r²SCAN on a slab", "program": "dft", "known_error": "In our r²SCAN tests, work functions were 0.2 eV too low on average and up to 0.7 (37 faces of 16 crystals), and five elements' mean surface energies within 21% of measurement; compounds' are untested."}, "notes": ["The surface stress is rough: in our test on one face of a metal, it went from 0.8 to 1.9 N/m with the mesh and the thickness.", "The cut breaks 26.5 Ba–Tl (3.52 to 3.97 Å) and 4.4 Tl–Tl (3.15 Å) bonds per nm², for the two new faces together.", "The slab's two sides differ, so its energy and stress are their means, and any pair of numbers is in the order of the terminations.", "The slab is bare and stoichiometric. A learned potential (PET-OMat) chose its cut and starting positions, from which r²SCAN relaxed it, with its middle held. A reconstruction may have been missed, and no other thickness was tried.", "The values leave out spin–orbit coupling."], "values": {"mean_surface_energy_J_per_m2": 0.7, "work_function_eV": [3.87, 2.08], "mean_tensile_surface_stress_averaged_over_directions_N_per_m": 0.3, "outer_atoms_move_out_from_slab_middle_A": [{"Tl": 0.28}, {"Ba": -0.26}]}, "structure": {"cell": {"a": 5.288, "c": 8.579}, "sites": [["Ba", "2b", 0, 0, 0.25], ["Tl", "4f", "1/3", "2/3", 0.0463]], "relaxed_in": "r²SCAN", "starting_structure": "a calculated one from the Materials Project", "slab": {"atoms": 18, "thickness_A": 13.7, "surface_cell": {"a": 5.29, "b": 8.58, "gamma": 90.0}}}, "ground_state": {"method": "r²SCAN", "program": "dft", "energy_above_hull_meV_per_atom": 0, "magnetic_order": "none"}, "notes_on_the_results": {"notes": ["Relaxing forms new Tl–Tl bonds of 3.26 Å in place of severed ones.", "Another cut of this face gives 0.69 J/m².", "The remaining notes are on the crystal's structure and ground state.", "Spin–orbit coupling takes the ground state's density of states at the Fermi level from 0.12 to 0.09 per eV per atom."]}, "run_times": {"this_property": ["The learned potential PET-OMat, first guess at the structure, which DFT may not use (6 atoms): 7 s on 4 vCPUs (Intel Xeon).", "The learned potential PET-OMat, screening and relaxations of candidate slabs, 3 runs (at most 112 atoms): from 17 s (1 face) to 4.2 min (12 faces) on 16 vCPUs (AMD EPYC), summing to 5.1 min.", "r²SCAN relaxation in a fixed cell, 5 runs (cell with vacuum): from 8 s (12 atoms, 49 k-points, 4 steps) to 78 s (30 atoms, 21 k-points, 7 steps) on 16 vCPUs, summing to 3.4 min.", "r²SCAN single point, 5 runs: from 15 s (18 atoms, 77 k-points, cell with vacuum) to 44 s (24 atoms, 66 k-points, cell with vacuum) on 16 vCPUs, summing to 2.5 min.", "r²SCAN single point, 4 runs: from 22 s (6 atoms, 968 k-points) to 2.0 min (6 atoms, 1,155 k-points) on 4 vCPUs (Intel Xeon), summing to 4.3 min.", "Together these used 3.2 vCPU-hours.", "These runs were for 5 cuts of its faces together."]}}